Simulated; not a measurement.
{"formula": "YbCrPoO6", "space_group": "P-31c", "property": "Bader charges", "method": {"name": "r²SCAN, with Bader's analysis of the density", "program": "our DFT code", "known_error": "In our tests on over 100 crystals, our DFT code's and VASP's mean charges of an element differed by 0.01 e in the median, and by about 0.3 e at most, in perchlorates, where our DFT code's match a calculation with all the electrons."}, "notes": ["A Bader charge is not an oxidation state: in a salt it's usually smaller, and in an alloy it also counts how the atoms share the space.", "Our own script averages the atoms' charges, and gives any maximum of the density on a bond between two like atoms of a non-metal or metalloid to those atoms.", "The values leave out spin–orbit coupling.", "The remaining notes are on the crystal's structure and ground state.", "Nearly all the compounds of Po from which the hull is built are copies of like elements' compounds, so a missing competing phase is likelier than usual.", "r²SCAN binds trivalent Yb too weakly, by about 0.6 eV for each Yb atom beyond its usual error, and divalent YbCl₂ by 0.4, in our tests against measurement. It also puts Yb's filled 4f levels too high, which narrows the gap of a compound of divalent Yb or closes it.", "Beside the open 4f shell of trivalent Ce, Eu or Yb, the gap in r²SCAN usually opens at the 4f levels, and was 4 to 8 times too narrow in our tests on five oxides.", "r²SCAN can choose the wrong magnetic order, or give one to a crystal that really has none."], "caution": "The crystal's structure or ground state is in some doubt; see the notes after the results.", "structure": {"cell": {"a": 5.245, "c": 9.542}, "sites": [["Yb", "2b", 0, 0, 0], ["Cr", "2c", "1/3", "2/3", 0.25], ["Po", "2d", "2/3", "1/3", 0.25], ["O", "12i", -0.0207, 0.3441, 0.6362]], "relaxed_in": "r²SCAN", "starting_structure": "a guess, made by putting other elements into another crystal's structure, with its cell estimated from like compounds, by learned potentials and a fit to DFT's volumes"}, "values": {"mean_charges_e": {"Yb": 2.22, "Cr": 1.97, "Po": 2.85, "O": -1.17}, "mean_basin_volumes_Å3": {"Yb": 12.8, "Cr": 7.1, "Po": 12.6, "O": 13.5}}, "ground_state": {"method": "r²SCAN", "program": "our DFT code", "energy_above_hull_meV_per_atom": 154, "magnetic_order": "antiferromagnetic"}, "notes_on_the_results": {"notes": ["The remaining notes are on the crystal's structure and ground state.", "In its magnetic order, a distortion strains the crystal by up to 0.3% and shifts atoms by up to 0.02 Å, which is averaged out in the structure that is given.", "The ground state's band edges weren't searched for again with spin–orbit coupling, so its gap with that may be too wide."]}, "run_times": {"this_property": ["Our DFT code, r²SCAN single point with Bader charges (36 atoms, 90 k-points, spin-polarised): 15 min on 16 vCPUs (Intel Xeon)."]}}